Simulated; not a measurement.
{"formula": "LaNiRhSi2", "space_group": "I-4m2", "property": "optical response and colour of a metal", "method": {"name": "r²SCAN", "program": "dft", "known_error": "In our tests on 21 metals, its reflectance near 633 nm missed the measured one by 4 percentage points in the median, but by 19 to 28 in copper, TiN and AuAl₂, and in an earlier test by 38 in VN."}, "notes": ["The spectrum is that of independent particles, without local fields or spin–orbit coupling. The free electrons' damping isn't calculated, but taken as 0.1 eV. The transitions between bands are smeared by 0.1 eV, and their lifetimes, which would smooth peaks and dips, are left out.", "A reflectance is a flat surface's at normal incidence, and the colour is that of its mirror reflection in daylight. They and ε are means over polarisations. The film is free-standing and has that mean ε, and the sunlight is AM1.5G. The sphere is far smaller than the wavelength, and a value for a range is a mean over photon energy.", "These are the figures of the magnetic order that is given, and can change much with that order. The plasma energy and colour can be far off if the moments are false. r²SCAN misplaces the f levels of La, so the transitions from or to them are unreliable.", "The lowest plasmon is taken as the first energy at which ε₁ rises through zero with an ε₂ under 2, or under 5 if that zero is sharp. The strongest peak of energy loss can lie far higher. Over 8 eV ε₁ often grazes zero, so the plasmon can be many eV wide, and another zero could have counted. Its energy hasn't been tested against measurement."], "caution": "The crystal's structure or ground state is in some doubt; see the notes after the results.", "values": {"unscreened_plasma_energy_of_free_electrons_eV": 4.29, "least_unscreened_plasma_energy_over_polarisations_eV": 3.77, "polarisation_of_plasmon_and_onset": "along c", "lowest_plasmon_eV": 15.1, "interband_onset_eV": null, "reflectance_percent": {"450 nm": 43, "550 nm": 42, "633 nm": 43, "650 nm": 44}, "permittivity_at_633_nm": {"ε1": 2.9, "ε2": 12}, "interband_ε2": {"0.5 eV": 54, "0.75 eV": 41, "1 eV": 24, "1.25 eV": 17, "1.5 eV": 14, "2 eV": 12, "3 eV": 10, "5 eV": 8.5}, "colour_CIELAB": {"L*": 71, "a*": 0, "b*": -1, "C*": 1}, "sunlight_absorbed_by_an_opaque_piece_percent": 46, "daylight_through_a_10_nm_film_percent": 33, "width_of_hyperbolic_range_eV": 0.0, "absorption_of_a_small_sphere_in_water_um2_per_um3": {"400 to 700 nm": 19, "700 to 1350 nm": 8.1}, "mean_interband_ε2_from_800_to_2500_nm": 28}, "structure": {"cell": {"a": 4.104, "c": 10.109}, "sites": [["La", "2a", 0, 0, 0], ["Ni", "2c", 0, 0.5, 0.25], ["Rh", "2d", 0, 0.5, 0.75], ["Si", "4e", 0, 0, 0.3702]], "relaxed_in": "r²SCAN", "starting_structure": "a calculated one from the Open Quantum Materials Database"}, "ground_state": {"method": "r²SCAN", "program": "dft", "energy_above_hull_meV_per_atom": 66, "magnetic_order": "ferromagnetic"}, "notes_on_the_results": {"notes": ["The free electrons' plasma energy is 4.29 eV (3.8 across c and 5.2 along c). The plasmon is given for light polarised along c, where the crystal conducts best. That polarisation's ε₁ first rises through zero at 2.05 eV, but with an ε₂ of 7.4 that is too damped to count as a plasmon. The lowest zero that is sharp, or has little loss, is the plasmon at 15.10 eV.", "Up to 8 eV, the mean ε₂ of the transitions between bands has a local peak of 9.3 at 5.6 eV. For light polarised along c, the ε₂ of the transitions between bands is already over 1 at 0.3 eV, the lowest energy that is looked at, so no onset is given. A clear window, in which it stays under 1 just above the plasmon, is looked for only where the plasmon lies under 5 eV.", "At 633 nm, by axis, ε is 5.1 + 14i across c and −1.4 + 7.3i along c.", "Between 0.5 and 5 eV, a small sphere of it in water absorbs with its most prominent peak at 3.76 eV, where its cross-section for each volume is 39 μm² per μm³ and ε is −0.02 + 7.1i for the polarisation that absorbs most. The sphere's plasmon needs ε₁ near −3.5 and a small ε₂.", "From 1.66 eV to 2.05 eV, ε₁ is negative for one polarisation and positive for another, and that is the widest of several such stretches. But to count as hyperbolic it has to be larger in size than ε₂ in both, and no such range is 0.05 eV wide. Within that stretch it comes nearest at 1.90 eV, where ε is 4.6 + 13i across c and −2.5 + 7.5i along c.", "The remaining notes are on the crystal's structure and ground state.", "The crystal lies 66 meV per atom above another structure of this formula, one built by analogy with a form of LaNiRhSn₂, in space group P4/nmm.", "DFT often gives a metal weak moments that the real one lacks, so this one's may not be real."]}, "run_times": {"this_property": ["r²SCAN single point with independent-particle optics (5 atoms, 1,152 k-points, 288-point k-mesh for the optics, 77 bands, k·p interpolation between the k-points, spin-polarised): 1.9 min on 4 vCPUs (Intel Xeon)."]}}